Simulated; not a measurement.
{"formula": "ScPd4Sn", "space_group": "C2/m", "property": "electric field gradients and quadrupole couplings", "method": {"name": "r²SCAN", "program": "our DFT code", "known_error": "In our tests on 74 crystals, 83 quadrupole couplings of various elements lay typically 10% from the measured ones, and within 25% four times in five, though small ones can be far off."}, "notes": ["The gradients are for atoms at rest. Vzz is the tensor's principal value of largest size. A coupling is the size of eQVzz/h, for the isotope's tabulated quadrupole moment Q (Stone, IAEA, INDC(NDS)-0833, 2021). A site's number counts its element's sites in the structure's order.", "Spin–orbit coupling is left out, which can move the gradients at and beside Sn. In our tests it moved some heavy elements' by next to nothing, and Bi's in Bi₂Se₃ by over half."], "caution": "Some of these results are doubtful; see the notes after them.", "structure": {"cell": {"a": 9.394, "b": 3.722, "c": 6.047, "beta": 110.62}, "sites": [["Sc", "2a", 0, 0, 0], ["Pd", "4i", 0.3344, 0, 0.1674], ["Pd", "4i", 0.3398, 0, 0.672], ["Sn", "2c", 0, 0, 0.5]], "relaxed_in": "r²SCAN", "starting_structure": "a calculated one from the Alexandria database"}, "values": {"sites": {"Sc": {"Vzz_1e21_V_per_m2": 1.23, "asymmetry": 0.52, "Vzz_axis": "towards a neighbouring Sn", "isotope": "45Sc", "quadrupole_coupling_size_MHz": 6.54, "highest_NQR_line_MHz": 1.36}, "Pd1": {"Vzz_1e21_V_per_m2": 2.68, "asymmetry": 0.15, "isotope": "105Pd", "quadrupole_coupling_size_MHz": 42.7, "highest_NQR_line_MHz": 12.8}, "Pd2": {"Vzz_1e21_V_per_m2": -4.58, "asymmetry": 0.42, "isotope": "105Pd", "quadrupole_coupling_size_MHz": 73.0, "highest_NQR_line_MHz": 21.2}, "Sn": {"Vzz_1e21_V_per_m2": -7.17, "asymmetry": 0.37}}}, "ground_state": {"method": "r²SCAN", "program": "our DFT code", "energy_above_hull_meV_per_atom": 57, "magnetic_order": "none"}, "notes_on_the_results": {"notes": ["The gradient at Pd1 and Pd2 is what is left of large parts that cancel. In our repeats of gradients over 0.3 × 10²¹ V/m² that passed our other checks, our DFT code's and VASP's sizes differed by over a quarter at 3 of 36 sites of Pd and 12 of 55 of Pt.", "At Pd1, Pd2 and Sn, a coarser mesh of k-points may change the gradient by up to a quarter, or by 0.04 × 10²¹ V/m² where it is small."]}, "run_times": {"this_property": ["Our DFT code, r²SCAN single point with electric field gradients, 2 runs (6 atoms): 20 s (1,944 k-points) and 42 s (4,200 k-points) on 16 vCPUs (Intel Xeon)."]}}